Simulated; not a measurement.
{"formula": "Y3Ag3HfTe8", "space_group": "R-3m", "property": "band gap", "method": {"name": "HSE06, without phonons or spin–orbit coupling, but for the values that name the coupling", "program": "dft", "known_error": "In our tests on nine compounds of Cu with an early transition metal, HSE06 was usually too wide, by 0.3 eV on average, and in two such oxides of Ag it was within 0.25."}, "notes": ["The change that spin–orbit coupling makes to the gap is from HSE06 made self-consistent with it.", "Coordinates of k are in the reciprocal axes of the conventional cell."], "values": {"band_gap_eV": 1.12, "gap_type": "indirect", "valence_top_at": "zone-boundary point k = (0, 0, 1.5)", "conduction_bottom_at": "Γ", "least_direct_gap_eV": 1.24, "least_direct_gap_at": "zone-boundary point k = (0, 0, 1.5)", "band_gap_with_spin_orbit_eV": 0.82, "least_direct_gap_with_spin_orbit_eV": 0.95}, "structure": {"cell": {"a": 8.614, "c": 21.08}, "sites": [["Ag", "9d", 0.5, 0, 0.5], ["Y", "9e", 0.5, 0, 0], ["Hf", "3a", 0, 0, 0], ["Te", "6c", 0, 0, 0.2477], ["Te", "18h", 0.1591, 0.8409, 0.0815]], "relaxed_in": "r²SCAN+rVV10", "starting_structure": "a calculated one from the Alexandria database"}, "ground_state": {"method": "r²SCAN+rVV10", "program": "dft", "energy_above_hull_meV_per_atom": 71, "band_gap_eV": 0.72, "band_gap_with_spin_orbit_eV": 0.46, "magnetic_order": "none"}, "run_times": {"this_property": ["HSE06 single point with band energies (15 atoms, 50 k-points, bands at 5 k-points): 53 s on 16 vCPUs (AMD EPYC).", "HSE06 single point, 2 runs (15 atoms): 8 s (2×2×2 k-mesh) and 34 s (50 k-points) on 16 vCPUs (AMD EPYC).", "HSE06+SOC single point (15 atoms, 2×2×2 k-mesh): 51 s on 16 vCPUs (AMD EPYC).", "Together these used 39 vCPU-minutes."]}}